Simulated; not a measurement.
{"formula": "GaCr5S8", "space_group": "Cm", "property": "electric field gradients and quadrupole couplings", "method": {"name": "r²SCAN", "program": "dft", "known_error": "In our tests on 74 crystals, none a known magnet or with a U, 83 quadrupole couplings lay typically 10% from the measured ones, but small ones can be far off, and in four salts with nearly degenerate d orbitals Fe's Mössbauer splittings were mostly 1.6 to 3 times too large."}, "notes": ["The gradients are for atoms at rest. Vzz is the tensor's principal value of largest size. A coupling is the size of eQVzz/h, for the isotope's tabulated quadrupole moment Q (Stone, IAEA, INDC(NDS)-0833, 2021). A site's number counts its element's sites in the structure's order.", "The gradients are those of the magnetic state, whose order, uneven filling of the orbitals or slight distortion can give a site a gradient or an asymmetry that the structure's symmetry forbids. Where it makes a site's atoms differ, the largest is given. An NQR line leaves out the hyperfine field of that order, which would split it.", "The remaining notes are on the crystal's structure and ground state.", "r²SCAN can choose the wrong magnetic order, or give one to a crystal that really has none."], "caution": "Some of these results are doubtful; see the notes after them.", "values": {"sites": {"Ga": {"Vzz_1e21_V_per_m2": 0.78, "asymmetry": 0.16, "Vzz_axis": "at 81° to its shortest bond (to S)", "isotope": "69Ga", "quadrupole_coupling_size_MHz": 3.22, "highest_NQR_line_MHz": 1.62}, "Cr1": {"Vzz_1e21_V_per_m2": -1.84, "asymmetry": 0.07, "isotope": "53Cr", "quadrupole_coupling_size_MHz": 6.66, "highest_NQR_line_MHz": 3.33}, "Cr2": {"Vzz_1e21_V_per_m2": -2.37, "asymmetry": 0.12, "isotope": "53Cr", "quadrupole_coupling_size_MHz": 8.59, "highest_NQR_line_MHz": 4.3}, "Cr3": {"Vzz_1e21_V_per_m2": -1.09, "asymmetry": 0.62, "isotope": "53Cr", "quadrupole_coupling_size_MHz": 3.95, "highest_NQR_line_MHz": 2.1}, "Cr4": {"Vzz_1e21_V_per_m2": 0.87, "asymmetry": 0.7, "isotope": "53Cr", "quadrupole_coupling_size_MHz": 3.17, "highest_NQR_line_MHz": 1.71}, "Cr5": {"Vzz_1e21_V_per_m2": 0.55, "asymmetry": 0.95, "isotope": "53Cr", "quadrupole_coupling_size_MHz": 1.98, "highest_NQR_line_MHz": 1.13}, "S1": {"Vzz_1e21_V_per_m2": 2.64, "asymmetry": 0.32, "isotope": "33S", "quadrupole_coupling_size_MHz": 4.43, "highest_NQR_line_MHz": 2.25}, "S2": {"Vzz_1e21_V_per_m2": -1.8, "asymmetry": 0.13, "isotope": "33S", "quadrupole_coupling_size_MHz": 3.03, "highest_NQR_line_MHz": 1.52}, "S3": {"Vzz_1e21_V_per_m2": -3.21, "asymmetry": 0.12, "isotope": "33S", "quadrupole_coupling_size_MHz": 5.38, "highest_NQR_line_MHz": 2.7}, "S4": {"Vzz_1e21_V_per_m2": -2.6, "asymmetry": 0.96, "isotope": "33S", "quadrupole_coupling_size_MHz": 4.36, "highest_NQR_line_MHz": 2.49}, "S5": {"Vzz_1e21_V_per_m2": -2.45, "asymmetry": 0.66, "isotope": "33S", "quadrupole_coupling_size_MHz": 4.11, "highest_NQR_line_MHz": 2.2}, "S6": {"Vzz_1e21_V_per_m2": -1.85, "asymmetry": 0.47, "isotope": "33S", "quadrupole_coupling_size_MHz": 3.11, "highest_NQR_line_MHz": 1.61}, "S7": {"Vzz_1e21_V_per_m2": -2.39, "asymmetry": 0.43, "isotope": "33S", "quadrupole_coupling_size_MHz": 4.02, "highest_NQR_line_MHz": 2.07}, "S8": {"Vzz_1e21_V_per_m2": 2.44, "asymmetry": 0.19, "isotope": "33S", "quadrupole_coupling_size_MHz": 4.1, "highest_NQR_line_MHz": 2.06}}}, "structure": {"cell": {"a": 17.954, "b": 3.462, "c": 8.618, "beta": 104.85}, "sites": [["Ga", "2a", 0, 0, 0], ["Cr", "2a", 0.115, 0, 0.4338], ["Cr", "2a", 0.1575, 0, 0.7844], ["Cr", "2a", 0.4505, 0, 0.4524], ["Cr", "2a", 0.7489, 0, 0.1205], ["Cr", "2a", 0.8, 0, 0.4783], ["S", "2a", 0.0287, 0, 0.6006], ["S", "2a", 0.2178, 0, 0.3006], ["S", "2a", 0.2798, 0, -0.0369], ["S", "2a", 0.3701, 0, 0.6326], ["S", "2a", 0.5406, 0, 0.2807], ["S", "2a", 0.6233, 0, 0.9429], ["S", "2a", 0.6938, 0, 0.6114], ["S", "2a", 0.8784, 0, 0.2949]], "relaxed_in": "r²SCAN", "starting_structure": "a guess, made by putting other elements into another crystal's structure, and relaxing or resizing it with learned potentials"}, "ground_state": {"method": "r²SCAN", "program": "dft", "energy_above_hull_meV_per_atom": 63, "magnetic_order": "antiferromagnetic"}, "notes_on_the_results": {"notes": ["By Löwdin's projections, Ga's p orbital along the axis of Vzz holds 0.30 electrons, and the two across it 0.32 each on average. These counts move charge from anions to cations, so they compare only between sites with like neighbours, and to about 0.03 electron. In our tests an imbalance of under 0.2 electron followed the gradient poorly.", "Where the asymmetry is near 1, Vzz's sign and axis say little.", "The remaining notes are on the crystal's structure and ground state.", "The crystal's relaxation moved far from the starting structure.", "The crystal lies 63 meV per atom above another structure of this formula, one built by analogy with a form of CuGaCr₄S₈, in space group F-43m.", "Against the structure on which the magnetic orders were first compared, the lowest one's relaxation strains the crystal by up to 1.2% and shifts atoms by up to 0.10 Å.", "Without a U, the gap in r²SCAN of a compound with moments on an open d shell can be several times too narrow."]}, "run_times": {"this_property": ["r²SCAN single point with electric field gradients (28 atoms, 96 k-points, spin-polarised): 1.8 min on 16 vCPUs (AMD EPYC).", "r²SCAN single point (28 atoms, 96 k-points, spin-polarised): 2.0 min on 16 vCPUs (AMD EPYC).", "Together these used 61 vCPU-minutes."]}}